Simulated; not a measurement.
{"formula": "Co4GeAs3", "space_group": "Pm", "property": "electric field gradients and quadrupole couplings", "method": {"name": "r²SCAN", "program": "dft", "known_error": "In our tests on 74 crystals, none a known magnet or with a U, 83 quadrupole couplings lay typically 10% from the measured ones, but small ones can be far off, and in four salts with nearly degenerate d orbitals Fe's Mössbauer splittings were mostly 1.6 to 3 times too large."}, "notes": ["The gradients are for atoms at rest. Vzz is the tensor's principal value of largest size. A coupling is the size of eQVzz/h, for the isotope's tabulated quadrupole moment Q (Stone, IAEA, INDC(NDS)-0833, 2021). A site's number counts its element's sites in the structure's order.", "The gradients are those of the magnetic state, whose order, uneven filling of the orbitals or slight distortion can give a site a gradient or an asymmetry that the structure's symmetry forbids. Where it makes a site's atoms differ, the largest is given. An NQR line leaves out the hyperfine field of that order, which would split it.", "The remaining notes are on the crystal's structure and ground state.", "r²SCAN puts the magnetic metals Cr, Fe and Co too low in energy beside many of their compounds, so one that has been made can seem unstable, most of all where that element is among its competing phases."], "caution": "Some of these results are doubtful; see the notes after them.", "values": {"sites": {"Co1": {"Vzz_1e21_V_per_m2": -1.29, "asymmetry": 0.05, "isotope": "59Co", "quadrupole_coupling_size_MHz": 13.1, "highest_NQR_line_MHz": 2.82}, "Co2": {"Vzz_1e21_V_per_m2": -1.68, "asymmetry": 0.35, "isotope": "59Co", "quadrupole_coupling_size_MHz": 17.1, "highest_NQR_line_MHz": 3.62}, "Co3": {"Vzz_1e21_V_per_m2": 1.61, "asymmetry": 0.2, "isotope": "59Co", "quadrupole_coupling_size_MHz": 16.4, "highest_NQR_line_MHz": 3.49}, "Co4": {"Vzz_1e21_V_per_m2": -0.7, "asymmetry": 0.25, "isotope": "59Co", "quadrupole_coupling_size_MHz": 7.15, "highest_NQR_line_MHz": 1.52}, "Ge": {"Vzz_1e21_V_per_m2": 8.62, "asymmetry": 0.81, "isotope": "73Ge", "quadrupole_coupling_size_MHz": 40.8, "highest_NQR_line_MHz": 6.43}, "As1": {"Vzz_1e21_V_per_m2": 11.0, "asymmetry": 0.73, "Vzz_axis": "at 88° to its shortest bond (to Co)", "isotope": "75As", "quadrupole_coupling_size_MHz": 82.5, "highest_NQR_line_MHz": 44.8}, "As2": {"Vzz_1e21_V_per_m2": 8.73, "asymmetry": 0.89, "Vzz_axis": "at 86° to its shortest bond (to Co)", "isotope": "75As", "quadrupole_coupling_size_MHz": 65.7, "highest_NQR_line_MHz": 36.9}, "As3": {"Vzz_1e21_V_per_m2": 11.5, "asymmetry": 0.66, "Vzz_axis": "at 89° to its shortest bond (to Co)", "isotope": "75As", "quadrupole_coupling_size_MHz": 86.7, "highest_NQR_line_MHz": 46.4}}}, "structure": {"cell": {"a": 5.215, "b": 3.434, "c": 5.81, "beta": 90.13}, "sites": [["Co", "1a", 0, 0, 0], ["Co", "1a", 0.4971, 0, 0.9016], ["Co", "1b", 0.0017, 0.5, 0.3946], ["Co", "1b", 0.4956, 0.5, 0.4955], ["Ge", "1a", 0.7999, 0, 0.6106], ["As", "1a", 0.2993, 0, 0.2854], ["As", "1b", 0.1911, 0.5, 0.7791], ["As", "1b", 0.6999, 0.5, 0.1109]], "relaxed_in": "r²SCAN", "starting_structure": "a guess, made by putting other elements into another crystal's structure, and relaxing or resizing it with learned potentials"}, "ground_state": {"method": "r²SCAN", "program": "dft", "energy_above_hull_meV_per_atom": 3, "magnetic_order": "ferromagnetic", "kind_of_order_is_decided_in_this_method": false}, "notes_on_the_results": {"notes": ["By Löwdin's projections, As1's p orbital along the axis of Vzz holds 1.11 electrons, and the two across it 1.23 each on average; As2's p orbital along the axis of Vzz holds 1.13 electrons, and the two across it 1.23 each on average; As3's p orbital along the axis of Vzz holds 1.11 electrons, and the two across it 1.23 each on average. These counts move charge from anions to cations, so they compare only between sites with like neighbours, and to about 0.03 electron. In our tests an imbalance of under 0.2 electron followed the gradient poorly.", "At Co1, Co2, Co3, Co4 and Ge, a coarser mesh of k-points may change the gradient by up to a quarter, or by 0.04 × 10²¹ V/m² where it is small.", "Where the asymmetry is near 1, Vzz's sign and axis say little.", "The remaining notes are on the crystal's structure and ground state.", "The magnetic order is undecided, since the lowest states are too close to rank with confidence. DFT often gives a metal weak moments that the real one lacks, so this one's may not be real."]}, "run_times": {"this_property": ["r²SCAN single point with electric field gradients, 2 runs (8 atoms, spin-polarised): 4.6 min (1,728 k-points) and 7.4 min (3,584 k-points) on 16 vCPUs (AMD EPYC).", "r²SCAN single point (8 atoms, 840 k-points, spin-polarised): 2.7 min on 16 vCPUs (AMD EPYC).", "Together these used 3.9 vCPU-hours."]}}